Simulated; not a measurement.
{"formula": "Rb3Co2H9", "space_group": "P6_3/mmc", "property": "relaxed structure and formation energy", "method": {"name": "r²SCAN", "program": "dft", "known_error": "On compounds other than oxides and halides in our tests, it missed measured formation enthalpies by 0.06 eV per atom and volumes by 1.6% on average. Its competing phases and elements may have used any of our builds. Put on one zero, their energies agreed within 0.13 meV per atom in nine of ten, but about one magnetic run in fifty ended in another state."}, "notes": ["A learned potential took the relaxation's first steps, and DFT finished it. No distortion of lower symmetry was looked for, except any that an order of spins or orbitals brings, so the crystal may be unstable against one.", "The hull is built from a list of measured and predicted phases of these elements, in the same method. Most of those were relaxed by a learned potential and then loosely by DFT, which in a few left the potential's cell as it was.", "In our tests the cohesive energies of 22 transition metals missed by 0.4 eV per atom on average, and a compound carries its elements' errors in proportion.", "The formation energy leaves out zero-point energy, which matters with so much hydrogen.", "A label such as Rb1 counts that element's sites, in the structure's order.", "The formation energy is relative to bcc Rb, ferromagnetic fcc Co (lower in r²SCAN than its usual form) and H₂ molecules.", "The gap in r²SCAN is typically 20 to 30% too narrow, by our tests."], "values": {"formation_energy_eV_per_atom": -0.237, "energy_above_hull_meV_per_atom": 0, "cohesive_energy_eV_per_atom": 2.57, "band_gap_eV": 1.89, "gap_is_direct": false, "least_direct_gap_eV": 1.92, "density_g_per_cm3": 3.06, "volume_Å3_per_atom": 14.88, "magnetic_order": "none", "dimensions_of_bonding": 3, "is_polar": false, "nearest_neighbours_Å": {"Co–H": 1.5, "Rb–H": 2.92}, "neighbours": {"Rb1": "12 H (6 at 2.95 and 6 at 3.00 Å)", "Rb2": "12 H (3 at 2.92, 6 at 2.98 and 3 at 3.14 Å)", "Co": "6 H (3 at 1.50 and 3 at 1.68 Å) [CoH₆ octahedron, uneven bonds, angles 81 to 97°]", "H1": "2 Co at 1.68 Å (83° apart) and 4 Rb (2 at 2.95 and 2 at 3.14 Å)", "H2": "1 Co at 1.50 Å and 4 Rb (1 at 2.92, 2 at 2.98 and 1 at 3.00 Å)"}, "shortest_distances_of_other_pairs_Å": {"Co–Co": 2.22, "Rb–Co": 3.55}, "lowest_mixture_of_other_formulas": [{"formula": "Rb3CoH6", "space_group": "Fm-3m", "share_of_atoms": 0.714, "formation_energy_eV_per_atom": -0.272, "structure_is_from": "Alexandria"}, {"formula": "H2", "share_of_atoms": 0.214}, {"formula": "Co", "share_of_atoms": 0.071}], "energy_above_that_mixture_meV_per_atom": -42}, "structure": {"cell": {"a": 5.845, "c": 14.08}, "sites": [["Rb", "2b", 0, 0, 0.25], ["Rb", "4f", "1/3", "2/3", 0.0847], ["Co", "4f", "1/3", "2/3", 0.6712], ["H", "6h", 0.5418, 0.0836, 0.25], ["H", "12k", 0.2175, 0.435, 0.605]], "relaxed_in": "r²SCAN", "before_relaxation": {"source": "a guess, made by putting other elements into a known structure and scaling its cell", "space_group": "P6_3/mmc", "cell": {"a": 5.745, "c": 14.121}, "sites": [["Rb", "2b", 0, 0, 0.25], ["Rb", "4f", "1/3", "2/3", 0.0846], ["Co", "4f", "1/3", "2/3", 0.6688], ["H", "6h", 0.5344, 0.0688, 0.25], ["H", "12k", 0.2128, 0.4256, 0.5986]]}}, "notes_on_the_results": {"notes": ["Through its 6 H, Co shares a face with 1 Co. That count leaves out Rb.", "Another structure of this formula, one from our own calculations in space group R3m, lies 15 meV per atom above the crystal.", "No moments survive from a start with parallel spins.", "The band gap is indirect, from Γ to M. The least direct gap lies at M."]}, "run_times": {"relaxation_and_ground_state": ["The learned potential PET-OMat, first guess at the structure, which DFT may not use (28 atoms): 16 s on 4 vCPUs (Intel Xeon).", "r²SCAN single point, 2 runs (28 atoms): 26 s (147 k-points) and 29 s (32 k-points, spin-polarised) on 4 vCPUs (Intel Xeon).", "r²SCAN relaxation (28 atoms, 32 k-points, 4 steps): 11 s on 16 vCPUs (Intel Xeon).", "r²SCAN single point with band energies, 2 runs (28 atoms, 32 k-points): 7 s (bands at 19 k-points) and 9 s (bands at 41 k-points) on 16 vCPUs (Intel Xeon).", "Together these used 12 vCPU-minutes."]}}